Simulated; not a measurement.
{"material": "amorphous Y₀.₆Hf₀.₄O₁.₇ on Ge", "family": "amorphous insulators on silicon, germanium and other cubic channels", "design": {"channel": "Ge", "host": "Y", "guest": "Hf", "share": 0.4, "nitrogen": 0}, "what": "one cell of amorphous Y₀.₆Hf₀.₄O₁.₇", "formula": "Hf15Y22O63", "method": "Quenched from the melt with the learned potential PET-MAD, which also gave the vibrations, and relaxed with its cell in r²SCAN (our DFT code). The gap with vibrations is from one snapshot, so its difference from the gap at rest is noisy. A gap is at Γ. It passes over one filled level for every 20 anions, and up to as many empty ones that are spread over fewer than ten atoms. The optical permittivity is from r²SCAN in VASP.", "check_against_measurements": {"summary": "This method failed its check, against internal photoemission from one group on 12 channels and photoemission from seven groups on silicon. Between channels, a change in the insulator's conduction edge over the channel's valence edge was 0.68 eV off (root mean square), where 0.5 was allowed and predicting no change gives 0.70. A change of insulator was 0.69 eV off for electrons, against 0.64, and 0.87 for holes, against 0.92. Without silica, both were about twice as far off as predicting no change. Against internal photoemission, the conduction edges of insulators other than silica lay 0.5 eV too low on silicon, on average, and 0.5 eV too high on germanium. Barriers for holes were 0.7 eV too high on average, and Al₂O₃'s and HfO₂'s on silicon 0.9 to 2.3 eV too high. Nine of the alloy channels weren't compared, SiGe among them. The channel's gap, which the barrier for electrons subtracts, is unchecked, as are the density, the permittivity and the bonds.", "properties": {}}, "caveats": ["By our own rule, a cell is partly crystallised if its cations' strongest Bragg peak is over half a perfect crystal's. Glassy ones have 0.15 to 0.4 of it, and some lie between.", "The hybrid's gaps of these glasses can miss those of real films by about 2 eV either way. Silica's is 9.9 eV against a measured 8.9 (Afanas'ev and Stesmans, 2000)."], "quench_ps": 13.8, "partly_crystallised": false, "density_g_cm3": 6.484, "optical_permittivity_zz": 3.79, "gap_ev": {"r2scan": 4.409, "hse06": 5.431, "dielectric_dependent_pbe0": 6.301, "dielectric_dependent_pbe0_with_vibrations": 6.127}, "cations": {"Hf": {"anions_around": 6.2, "median_bond_angstrom": 2.102}, "Y": {"anions_around": 6.409, "median_bond_angstrom": 2.302}}, "largest_force_left_ev_angstrom": 0.022, "structure_from_learned_potential": {"lattice_angstrom": [[11.282, 0.0, 0.0], [0.0, 11.282, 0.0], [0.0, 0.0, 11.282]], "sites_fractional": [["Y", 0.5834, 0.2904, 0.381], ["Y", 0.9934, 0.5905, 0.0734], ["O", 0.4459, 0.5583, 0.1989], ["Hf", 0.815, 0.3568, 0.1773], ["Hf", 0.6649, 0.1062, 0.1482], ["O", 0.2098, 0.9924, 0.5775], ["Y", 0.9815, 0.0934, 0.1369], ["Hf", 0.3052, 0.1783, 0.247], ["O", 0.8489, 0.8734, 0.803], ["O", 0.3195, 0.9905, 0.894], ["Y", 0.1248, 0.9511, 0.41], ["O", 0.9512, 0.256, 0.2493], ["O", 0.217, 0.5277, 0.3324], ["Hf", 0.3566, 0.4368, 0.4215], ["O", 0.0448, 0.2355, 0.0105], ["O", 0.2433, 0.3143, 0.1314], ["O", 0.4268, 0.3019, 0.5233], ["Y", 0.3414, 0.6939, 0.2849], ["O", 0.0117, 0.1536, 0.5581], ["O", 0.866, 0.4494, 0.0268], ["Hf", 0.7431, 0.0247, 0.902], ["Y", 0.9646, 0.0138, 0.6746], ["O", 0.6441, 0.6501, 0.8297], ["O", 0.9665, 0.377, 0.4575], ["O", 0.748, 0.5249, 0.5636], ["O", 0.1671, 0.6911, 0.6728], ["O", 0.2231, 0.2635, 0.3881], ["O", 0.8052, 0.9981, 0.0711], ["Y", 0.6867, 0.5152, 0.9613], ["O", 0.7256, 0.2056, 0.2806], ["Y", 0.0932, 0.3196, 0.6086], ["O", 0.6042, 0.1115, 0.976], ["Hf", 0.3369, 0.1244, 0.5381], ["O", 0.8978, 0.7538, 0.0624], ["Hf", 0.6642, 0.8121, 0.7607], ["Y", 0.8756, 0.1862, 0.4279], ["Y", 0.7269, 0.8173, 0.1142], ["Y", 0.0958, 0.3793, 0.2917], ["O", 0.7375, 0.4372, 0.3232], ["Hf", 0.862, 0.5302, 0.4239], ["O", 0.7881, 0.0342, 0.5351], ["O", 0.1369, 0.7444, 0.0051], ["Y", 0.4346, 0.4009, 0.0922], ["Y", 0.375, 0.3625, 0.7102], ["Hf", 0.1838, 0.6289, 0.5076], ["Y", 0.9549, 0.7252, 0.6655], ["O", 0.9492, 0.5044, 0.2438], ["O", 0.8561, 0.1241, 0.8055], ["O", 0.5531, 0.2604, 0.7321], ["O", 0.6296, 0.9924, 0.7641], ["O", 0.495, 0.5065, 0.9403], ["O", 0.3578, 0.859, 0.19], ["O", 0.3287, 0.7382, 0.861], ["O", 0.9454, 0.0051, 0.3268], ["O", 0.7597, 0.4045, 0.8053], ["O", 0.1809, 0.0682, 0.1799], ["O", 0.7988, 0.2185, 0.0591], ["Y", 0.6223, 0.1068, 0.6099], ["Hf", 0.1768, 0.3298, 0.9517], ["O", 0.6655, 0.9529, 0.2497], ["O", 0.6625, 0.8608, 0.9423], ["Y", 0.2849, 0.8928, 0.7284], ["O", 0.0502, 0.9695, 0.0077], ["O", 0.1887, 0.7704, 0.3953], ["O", 0.0683, 0.3471, 0.8016], ["O", 0.3661, 0.6232, 0.4801], ["Y", 0.5715, 0.6532, 0.5291], ["O", 0.1514, 0.5027, 0.9887], ["O", 0.5007, 0.7639, 0.6877], ["O", 0.5193, 0.097, 0.4505], ["O", 0.4242, 0.043, 0.6686], ["O", 0.5176, 0.5074, 0.6722], ["O", 0.3035, 0.5191, 0.7967], ["O", 0.4801, 0.1147, 0.194], ["O", 0.7399, 0.7761, 0.6008], ["O", 0.5317, 0.7383, 0.3455], ["O", 0.9985, 0.6152, 0.5092], ["O", 0.4196, 0.3285, 0.2813], ["Hf", 0.6162, 0.5736, 0.2643], ["Y", 0.8157, 0.8782, 0.4296], ["O", 0.7625, 0.6742, 0.3569], ["O", 0.9953, 0.6548, 0.8475], ["O", 0.9765, 0.8699, 0.5373], ["O", 0.2303, 0.4531, 0.5595], ["Hf", 0.6649, 0.3971, 0.6629], ["O", 0.6777, 0.6356, 0.1133], ["Y", 0.2373, 0.9194, 0.0502], ["Hf", 0.9875, 0.8329, 0.9263], ["Y", 0.4531, 0.1187, 0.8532], ["Hf", 0.4582, 0.6209, 0.8094], ["O", 0.083, 0.8825, 0.7759], ["O", 0.5372, 0.4862, 0.4163], ["O", 0.3088, 0.0419, 0.3742], ["O", 0.3454, 0.2814, 0.9045], ["Hf", 0.1804, 0.6349, 0.8561], ["O", 0.6308, 0.3991, 0.1286], ["O", 0.71, 0.2735, 0.5388], ["Y", 0.8984, 0.2942, 0.8924], ["Y", 0.4803, 0.9503, 0.3135], ["O", 0.2512, 0.2232, 0.6612]]}, "structure_after_r2scan": {"lattice_angstrom": [[11.055, -0.016, 0.173], [-0.016, 11.539, 0.136], [0.173, 0.136, 11.328]], "sites_fractional": [["Y", 0.5829, 0.2894, 0.38], ["Y", 0.9777, 0.5963, 0.0729], ["O", 0.4578, 0.5753, 0.201], ["Hf", 0.8216, 0.3475, 0.1757], ["Hf", 0.6628, 0.1064, 0.1374], ["O", 0.2059, 0.9927, 0.5885], ["Y", 0.9873, 0.091, 0.1326], ["Hf", 0.3041, 0.1827, 0.2448], ["O", 0.8651, 0.8794, 0.7997], ["O", 0.3358, 0.9806, 0.8951], ["Y", 0.1262, 0.9464, 0.4165], ["O", 0.9577, 0.2523, 0.2481], ["O", 0.2173, 0.5293, 0.3367], ["Hf", 0.356, 0.4382, 0.4246], ["O", 0.0449, 0.2362, 0.0086], ["O", 0.2397, 0.3231, 0.1343], ["O", 0.4238, 0.3059, 0.5256], ["Y", 0.3517, 0.7045, 0.3009], ["O", 0.0055, 0.1491, 0.5558], ["O", 0.8687, 0.4422, 0.0235], ["Hf", 0.7509, 0.0163, 0.8887], ["Y", 0.0109, 0.0115, 0.6885], ["O", 0.6468, 0.6481, 0.8243], ["O", 0.9669, 0.3789, 0.4564], ["O", 0.7453, 0.5166, 0.5634], ["O", 0.1492, 0.6664, 0.6753], ["O", 0.2218, 0.2659, 0.3907], ["O", 0.8077, 0.9981, 0.0583], ["Y", 0.692, 0.5145, 0.9555], ["O", 0.7217, 0.2005, 0.2731], ["Y", 0.0808, 0.3159, 0.6077], ["O", 0.6106, 0.1076, 0.964], ["Hf", 0.3282, 0.1309, 0.5369], ["O", 0.9063, 0.7717, 0.0813], ["Hf", 0.6625, 0.8095, 0.7546], ["Y", 0.8733, 0.1759, 0.4234], ["Y", 0.7217, 0.8187, 0.1095], ["Y", 0.0989, 0.3827, 0.2893], ["O", 0.7442, 0.4204, 0.3251], ["Hf", 0.8616, 0.5236, 0.4253], ["O", 0.7584, 0.0305, 0.4995], ["O", 0.1394, 0.7467, 0.0072], ["Y", 0.4237, 0.4209, 0.1022], ["Y", 0.3605, 0.3634, 0.7092], ["Hf", 0.1756, 0.62, 0.5092], ["Y", 0.9524, 0.7287, 0.6725], ["O", 0.948, 0.5011, 0.2416], ["O", 0.8736, 0.1206, 0.8039], ["O", 0.5439, 0.2598, 0.7309], ["O", 0.6366, 0.987, 0.7534], ["O", 0.4957, 0.508, 0.9432], ["O", 0.3584, 0.8641, 0.1986], ["O", 0.3312, 0.7312, 0.855], ["O", 0.9524, 0.0003, 0.3261], ["O", 0.7543, 0.3964, 0.8045], ["O", 0.1889, 0.0742, 0.1696], ["O", 0.799, 0.2188, 0.0586], ["Y", 0.6142, 0.107, 0.6057], ["Hf", 0.1716, 0.3409, 0.9524], ["O", 0.6565, 0.9549, 0.2337], ["O", 0.6689, 0.8539, 0.934], ["Y", 0.3102, 0.8906, 0.7312], ["O", 0.0612, 0.9756, 0.9997], ["O", 0.1913, 0.7695, 0.4089], ["O", 0.0681, 0.3537, 0.8017], ["O", 0.3647, 0.6135, 0.4869], ["Y", 0.5746, 0.6513, 0.5197], ["O", 0.1427, 0.5092, 0.9944], ["O", 0.5005, 0.7644, 0.6858], ["O", 0.5064, 0.1098, 0.4481], ["O", 0.4216, 0.0527, 0.6689], ["O", 0.5143, 0.5028, 0.6725], ["O", 0.2984, 0.5158, 0.8056], ["O", 0.4758, 0.1253, 0.1872], ["O", 0.7508, 0.7695, 0.6019], ["O", 0.5121, 0.7809, 0.385], ["O", 0.9863, 0.6251, 0.5026], ["O", 0.4191, 0.3359, 0.281], ["Hf", 0.6322, 0.5504, 0.2518], ["Y", 0.8199, 0.8772, 0.4343], ["O", 0.7393, 0.6552, 0.3587], ["O", 0.9821, 0.6602, 0.8628], ["O", 0.9777, 0.8815, 0.5501], ["O", 0.2222, 0.448, 0.5634], ["Hf", 0.6601, 0.39, 0.663], ["O", 0.7063, 0.6308, 0.1075], ["Y", 0.2449, 0.9184, 0.053], ["Hf", 0.9936, 0.8365, 0.9343], ["Y", 0.4508, 0.1269, 0.8562], ["Hf", 0.4588, 0.6134, 0.8064], ["O", 0.1085, 0.8636, 0.7837], ["O", 0.539, 0.4876, 0.4092], ["O", 0.2978, 0.0494, 0.3758], ["O", 0.3355, 0.2806, 0.9006], ["Hf", 0.1752, 0.638, 0.8581], ["O", 0.6307, 0.4085, 0.133], ["O", 0.7096, 0.2699, 0.539], ["Y", 0.8959, 0.2892, 0.8907], ["Y", 0.4772, 0.9588, 0.3211], ["O", 0.2384, 0.2209, 0.6617]]}, "run_times": ["r²SCAN and HSE06 on the channel's crystal in our DFT code (8 atoms): 44 s on 16 vCPUs (Intel Xeon).", "melt, quench and vibrations of the glass with PET-MAD, 6 runs (100 atoms): 817 to 2,435 s each on 4 vCPUs (AMD EPYC, Intel Xeon).", "r²SCAN relaxation of the glass in our DFT code, 6 runs (100 atoms): 162 to 617 s each on 16 vCPUs (AMD EPYC, Intel Xeon).", "levels of the glass in our DFT code, once with HSE06 and twice with dielectric-dependent PBE0, 6 runs (100 atoms): 438 to 1,400 s each on 16 vCPUs (AMD EPYC, Intel Xeon).", "melt and quench of the insulator on the channel with PET-MAD, 10 runs (220 atoms): 492 to 1,293 s each on 16 vCPUs (AMD EPYC, Intel Xeon).", "r²SCAN relaxation of the stack in our DFT code, 10 runs (220 atoms): 246 to 796 s each on 16 vCPUs (AMD EPYC, Intel Xeon)."]}